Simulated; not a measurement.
{"formula": "Sm2Ti2O5S2", "space_group": "I4/mmm", "property": "point defect", "of": {"defect": "O vacancy", "site": ["O", "8g", 0, 0.5, 0.0972]}, "method": {"name": "r²SCAN supercell at one k-point, searched from several starting structures in PBEsol, corrected for its size, and set against HSE06's band edges", "program": "VASP 6.6.1, with our DFT code for the band edges and the permittivity, and pydefect 0.10.1 for the correction", "known_error": "Seven anion vacancies' levels were 0.6 eV from measured ones on average; formation energies were 0.5 eV off for Schottky and Frenkel pairs, nearly all in halides, and a like calculation of neutral oxygen vacancies was 0.8 eV off."}, "notes": ["Aligned by the mean electrostatic potential, HSE06's valence-band top lies 0.36 eV below r²SCAN's, and its conduction-band bottom 0.46 eV above r²SCAN's, whose gap is 1.15 eV with the supercell's settings. The 4f electrons of Sm are held in the core, so any band edge, level or trapping that they would bring is left out. Unless it is said below, a deep level stays put while those edges move, so its depth changes by that edge's shift.", "The competing phases have Sm only as trivalent, so a real phase with another valence could raise the defect's least cost.", "The remaining notes are on the crystal's structure and ground state.", "Sm is calculated as trivalent, with its 4f electrons held in the core, so their moment and levels are left out. Its PAW file is pslibrary's, regenerated with an added f projector that was set by agreement with VASP.", "Sm's empty 4f level may really lie below the conduction band, and narrow the gap.", "The gap in r²SCAN is typically 20 to 30% too narrow, by our tests."], "caution": "Some of these results are doubtful; see the notes after them.", "structure": {"cell": {"a": 3.816, "c": 23.136}, "sites": [["Sm", "4e", 0, 0, 0.3344], ["Ti", "4e", 0, 0, 0.0776], ["O", "2a", 0, 0, 0], ["O", "8g", 0, 0.5, 0.0972], ["S", "4e", 0, 0, 0.2038]], "relaxed_in": "r²SCAN", "starting_structure": "a measured one from the Crystallography Open Database"}, "values": {"host_band_gap_eV": 1.98, "stable_charges": [2, 0], "further_charges_may_be_stable": true, "transition_levels": [{"charges": "+2/0", "above_valence_band_eV": 1.58, "below_conduction_band_eV": 0.39}], "formation_energy_with_fermi_level_at_valence_band_top_eV": {"+2": -1.75, "0": 1.43}, "formation_energy_with_fermi_level_in_mid_gap_eV": 0.23, "growth_for_these_energies": {"favours_the_defect": "most", "chemical_potentials_from_elements_at_0_K_eV": {"O": -4.35}, "in_equilibrium_with": ["solid Sm₄Ti₄O₉S₄ from the Materials Project"]}, "opposite_growth": {"chemical_potentials_from_elements_at_0_K_eV": {"O": -2.41}, "in_equilibrium_with": ["elemental S", "solid Sm₂Ti₂O₇ (structure by analogy)"], "adds_to_formation_energy_eV": 1.94}}, "ground_state": {"method": "r²SCAN", "program": "our DFT code", "energy_above_hull_meV_per_atom": 0, "magnetic_order_without_4f_moments": "none"}, "notes_on_the_results": {"notes": ["Charges from +2 to 0 were calculated, in a supercell of 99 atoms whose images lie 11.4 Å apart. There, at one mean-value k-point, away from Γ, VASP relaxed seven defect structures with PBEsol, and then, with r²SCAN, the best at each charge that the defect held. A relaxation stops, often at its first step in the second functional, once it is predicted to gain under 4 meV more in the first or 8 meV in the second, and that gain is counted. One that runs out of steps may have up to 50 meV left. The size correction (after Kumagai and Oba) uses a static permittivity of 24 to 59 by axis. Of two sites it is on the one that is lowest at a charge of +2, by 0.05 eV in PBEsol. Its other charges were started only there, and on another site its levels may differ.", "The level (+2/0) takes more than one electron at once, but there the charge +1 lies 0.02 eV higher with its electron self-trapped (and its self-interaction taken out), so near that a negative U isn't shown.", "At a charge of +2, its 2 nearest Ti (at first 1.96 Å away) move about 0.2 Å outwards. At a charge of 0, its 2 nearest Ti (at first 1.96 Å away) move about 0.05 Å outwards.", "The following capture's numbers are only for information, and aren't settled, since one of its two states is never stable. At a charge of +1 the defect can capture a hole from the valence-band top, which frees 1.61 eV. The atoms then move, by 1.6 amu^½ Å in mass-weighted distance, and give 0.56 eV to phonons, so the emission peaks at 1.05 eV. Of that relaxation, 0.23 eV is the correction for the cell's size, mostly for the ions' polarisation beyond it. The motion and its forces are only those within the cell. By the forces that set off that motion, the phonons' mean energy is 69 meV, and so the Huang–Rhys factor is 8.1. That makes the band 0.46 eV wide at half its height in the cold, and 0.50 eV at 300 K. The two states' parabolas cross 0.49 eV up, which is the classical barrier to capture without light. Any error in HSE06's gap passes into these energies. This capture is at the level (+2/+1), 1.61 eV above the valence-band top and 0.36 eV below the conduction-band bottom. That isn't among the levels above, since the state at a charge of +1 misses being stable by 0.02 eV where it comes nearest. In that state the electron traps itself. 47% of its orbital is on one Ti, with 13% on another Ti nearby. The first Ti's 4 bonds to O, of 1.80 to 1.93 Å, lengthen by between 0.01 and 0.08 Å, and its bond to S, of 2.76 Å, lengthens by 0.07 Å.", "No run was made at a negative charge, since the search stops where PBEsol shows no level of the defect's own for more electrons, so such a state isn't ruled out.", "With the Fermi level at the valence-band top, the formation energy is −0.14 eV at a charge of +1. By these runs that charge is never stable.", "O₂ is taken as no richer than at 1000 K and 1 bar, and all else is at 0 K. With the Fermi level less than 0.87 eV above the valence-band top its energy is below zero, so it would form until it had pushed the Fermi level back."]}, "run_times": {"this_property": ["Our DFT code, r²SCAN single point (11 atoms, 49 k-points): 6 s on 4 vCPUs (AMD EPYC).", "Our DFT code, HSE06 single point with band energies (11 atoms, 147 k-points, bands at 1 k-point): 1.9 min on 16 vCPUs (AMD EPYC).", "Our DFT code, r²SCAN single point with band energies (11 atoms, 144 k-points, bands at 4 k-points): 11 s on 4 vCPUs (AMD EPYC).", "Our DFT code, r²SCAN DFPT Γ-point phonons, permittivity and Born charges with their ground state (11 atoms, 128 k-points, 512-point k-mesh for the field's response in a reduced basis, 1,536-point k-mesh for the sum of the electric susceptibility): 7.8 min on 16 vCPUs (AMD EPYC).", "pydefect, finite-size charge corrections, 8 runs: 2 to 13 s each on 4 vCPUs, summing to 31 s.", "Its runs, timed or not, include those on the perfect crystal, and any on an element, but not those behind its hull of competing phases."]}}